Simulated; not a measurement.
{"formula": "HgZn3S4", "space_group": "Pmn2_1", "property": "surface energy and band edges", "of": {"face": "(1 1 0)", "termination": "HgS, with ZnS at 0.41 Å beneath it as cut"}, "method": {"name": "r²SCAN on a slab, with HSE06 for the band edges that are marked so", "program": "dft", "known_error": "In our tests on ten faces, ionisation energies were on average 0.4 eV off in HSE06 and 0.8 in r²SCAN, and up to 1.1 and 1.7 too low (MgO), and seven faces' affinities 0.3 and 0.4 eV off on average, and up to 0.9 and 1.2; the surface energy is untested."}, "notes": ["The cut breaks 6.1 Zn–S (2.33 to 2.35 Å) and 3.0 Hg–S (2.55 Å) bonds per nm², for the two new faces together.", "The slab is bare and stoichiometric. A learned potential (PET-OMat) chose its cut and starting positions, from which r²SCAN relaxed it, with its middle held. A reconstruction may have been missed.", "The values leave out spin–orbit coupling.", "The remaining notes are on the crystal's structure and ground state.", "The gap in r²SCAN is typically 20 to 30% too narrow, by our tests."], "structure": {"cell": {"a": 7.788, "b": 6.739, "c": 6.4}, "sites": [["Hg", "2a", 0, 0.1646, 0], ["Zn", "2a", 0, 0.8254, 0.495], ["Zn", "4b", 0.2494, 0.3358, 0.4933], ["S", "2a", 0, 0.1605, 0.3981], ["S", "2a", 0, 0.8086, 0.86], ["S", "4b", 0.2352, 0.657, 0.3584]], "relaxed_in": "r²SCAN", "starting_structure": "a calculated one from the Alexandria database", "slab": {"atoms": 48, "thickness_A": 15.3, "surface_cell": {"a": 6.4, "b": 10.3, "gamma": 90.0}}}, "values": {"surface_energy_J_per_m2": 0.4, "ionisation_energy_eV": 6.04, "electron_affinity_eV": 4.28, "ionisation_energy_hse06_eV": 6.45, "electron_affinity_hse06_eV": 4.03, "gap_at_face_eV": 1.75, "tensile_surface_stress_averaged_over_directions_N_per_m": 0.0, "outer_atoms_move_out_from_slab_middle_A": {"S": 0.06, "Hg": -0.39}}, "ground_state": {"method": "r²SCAN", "program": "dft", "energy_above_hull_meV_per_atom": 16, "magnetic_order": "none"}, "notes_on_the_results": {"notes": ["Another cut of this face gives 0.46 J/m²."]}, "run_times": {"this_property": ["The learned potential PET-OMat, first guess at the structure, which DFT may not use (16 atoms): 10 s on 4 vCPUs (Intel Xeon).", "The learned potential PET-OMat, screening and relaxations of candidate slabs, 3 runs (at most 128 atoms): from 61 s (1 face) to 4.8 min (13 faces) on 16 vCPUs (AMD EPYC), summing to 6.8 min.", "r²SCAN relaxation in a fixed cell, 10 runs (cell with vacuum): from 18 s (32 atoms, 9 k-points, 4 steps) to 44 s (48 atoms, 9 k-points, 4 steps) on 16 vCPUs, summing to 5.5 min.", "r²SCAN single point, 13 runs: from 11 s (16 atoms, 48 k-points) to 2.0 min (32 atoms, 8 k-points, cell with vacuum) on 4 vCPUs, summing to 9.2 min.", "r²SCAN single point, 6 runs (48 atoms, cell with vacuum): from 29 s to 39 s (both of those: 12 k-points) on 16 vCPUs (AMD EPYC), summing to 3.3 min.", "r²SCAN single point with band energies, 5 runs (48 atoms, cell with vacuum): from 41 s (8 k-points, bands at 14 k-points) to 76 s (12 k-points, bands at 20 k-points) on 16 vCPUs (AMD EPYC), summing to 5.0 min.", "r²SCAN single point with band energies, 2 runs (16 atoms, bands at 1 k-point): 10 s (24 k-points) and 13 s (36 k-points) on 4 vCPUs (AMD EPYC).", "HSE06 single point (16 atoms, 36 k-points): 17 s on 16 vCPUs (AMD EPYC).", "HSE06 single point, 5 runs (32 atoms, 4 k-points, cell with vacuum): 6.0 to 10 min each on 16 vCPUs (AMD EPYC), summing to 38 min.", "Together these used 16 vCPU-hours.", "These runs were for 5 cuts of its faces together."]}}